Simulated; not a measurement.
{"formula": "K2AgVS4", "space_group": "Fddd", "property": "the gap and the moments in HISS, a hybrid with two range separations", "method": {"name": "a middle-range hybrid, starting from the crystal as relaxed in r²SCAN+rVV10", "program": "dft", "run_in": "HISS", "in_general": "HISS has exact exchange only at middle range (Lucero et al., 2012). Spin–orbit coupling and zero-point motion are left out. Allowing for those, in our tests it usually beat HSE06 in main-group semiconductors above 1.5 eV (tetrahedral ones mostly within 0.3), copper and silver halides, and wide-gap ionic crystals, though there it stays too narrow. Narrower gaps were too wide, and transition-metal oxides' by up to 3 eV. The DFT code gives the levels and the moments, and our own scripts find the band edges among them.", "caveats": ["The authors of HISS fitted its three parameters partly to the band gaps of a small set of solids, and this crystal may have been among them."]}, "notes": ["The DFT code calculated the crystal as relaxed in r²SCAN+rVV10, with no atom moved, in HISS, which has exact exchange only at middle range, on PBE: at most 36%, where two electrons are 0.8 Å apart, and none where they meet or are far apart."], "values": {"band_gap_by_HISS_in_eV": 2.65, "excess_of_the_least_direct_gap_over_the_band_gap_by_HISS_in_eV": 0.12}, "structure": {"origin_choice": 2, "cell": {"a": 5.765, "b": 12.811, "c": 21.943}, "sites": [["K", "16g", 0.125, 0.125, 0.443], ["Ag", "8a", 0.125, 0.125, 0.125], ["V", "8b", 0.125, 0.125, 0.625], ["S", "32h", 0.0787, 0.2733, 0.9332]], "relaxed_in": "r²SCAN+rVV10", "starting_structure": "a measured one from the Crystallography Open Database"}, "notes_on_the_results": {"notes": ["Band gap (HISS): 2.65 eV, indirect, from a point near k = (0.49, 0, 0) to a point near k = (0, 0.67, 0). The least direct gap is 2.77 eV, at a point near k = (0.49, 0, 0). r²SCAN+rVV10's own gap is 1.53 eV, from a point near k = (0.49, 0, 0) to Γ, and its least direct gap is 1.61 eV. Here k is in the reciprocal axes of the conventional cell."]}, "run_times": {"this_calculation": ["HISS single point with band energies (16 atoms, 45 k-points, bands at 5 k-points): 3.0 min on 16 vCPUs (AMD EPYC)."]}}